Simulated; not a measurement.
{"formula": "P2Te", "space_group": "C2/m", "property": "plasma frequency and Fermi velocity", "method": {"name": "r²SCAN+rVV10", "program": "The DFT code and BoltzTraP2 26.3.1", "known_error": "In our tests on 28 metals, its plasma frequencies missed the measured ones by 13% in the median and were mostly too high, most of all in the magnets Fe and FeSn, at 1.7 and 2.6 times the measured."}, "notes": ["BoltzTraP2 interpolated the bands from 396 irreducible k-points. The sums over the Fermi surface are at 300 K, without spin–orbit coupling. The plasma frequency is Drude's, unscreened. All electrons are taken to have one mean free path λ, which isn't calculated. Correlations that make electrons heavier are left out."], "values": {"plasma_frequency_eV": 4.02, "rms_fermi_velocity_1e5_m_per_s": 6.98, "resistivity_times_mean_free_path_1e-16_ohm_m2": 23.8, "lowest_plasma_frequency_eV": 1.95, "highest_plasma_frequency_eV": 5.91, "resistivity_times_mean_free_path_along_best_axis_1e-16_ohm_m2": 12.9, "resistivity_times_mean_free_path_along_worst_axis_1e-16_ohm_m2": 66.7}, "structure": {"cell": {"a": 11.075, "b": 3.217, "c": 9.681, "beta": 123.74}, "sites": [["P", "4i", 0.1202, 0, 0.0564], ["P", "4i", 0.3026, 0, 0.7573], ["Te", "4i", 0.474, 0, 0.6624]], "relaxed_in": "r²SCAN+rVV10", "starting_structure": "a calculated one from the Alexandria database"}, "ground_state": {"method": "r²SCAN+rVV10", "program": "dft", "energy_above_hull_meV_per_atom": 95, "magnetic_order": "none"}, "notes_on_the_results": {"notes": ["The plasma frequency is 5.91 eV along b, 3.11 at 3° from c and 1.95 at 3° from the normal to the bc plane, with a root mean square of 4.02. On their own k-mesh, these sums have 0.30 states per eV and atom at the Fermi level.", "The resistivity times λ is 12.9 × 10⁻¹⁶ Ω m² along b, 29.5 at 6° from c and 66.7 at 6° from the normal to the bc plane, with a harmonic mean of 23.8."]}, "run_times": {"this_property": ["r²SCAN+rVV10 single point with band energies, 3 runs (6 atoms, 320 k-points): from 8 s (bands at 396 k-points) to 9 s (bands at 320 k-points) on 16 vCPUs (AMD EPYC), summing to 26 s.", "BoltzTraP2, band interpolation and Boltzmann transport, 2 runs (6 atoms, 4 bands): 5 s (144 irreducible k-points) and 5 s (396 irreducible k-points) on 4 vCPUs (AMD EPYC).", "Together these used 7.6 vCPU-minutes."]}}